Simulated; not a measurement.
{"material": "Pnma Co₂Si(001) on F-43m InAs(110)", "family": "metals on semiconductors and insulators", "design": {"substrate": "InAs", "film": "Co2Si", "fit": 1}, "method": "One abrupt interface between two stoichiometric slabs in vacuum, at 0 K, with the film strained to the substrate. Indices are on the axes of each space group's standard setting. Each crystal was relaxed beforehand in r²SCAN+rVV10 in VASP. The learned potential PET-MAD ranked its faces and endings, and with D3 chose the arrangement, and but for magnetic metals and some other magnets set the film's thinning and inner displacements and each slab's far face, which DFT holds as they are. r²SCAN+rVV10 in our DFT code (PAW, 480 eV, dipole correction) relaxed up to 6 Å on each side of the interface, and the same atoms of each slab alone, for up to three pairs of endings. The values are those of the pair with the highest work of separation less the cost of its two cuts, which is the potential's less what the bare slabs gain in DFT. Band edges are those of the unstrained bulk crystals in HSE06, plus any spin–orbit shift from r²SCAN in VASP, lined up by the atoms' potentials in each slab's middle, and followed to the interface along any field there.", "check_against_measurements": {"summary": "The barriers were compared with published measurements on 249 pairs, whatever face was measured and with a pair's two barriers related by its measured gap, and were 0.45 eV off for electrons and 0.53 for holes (root mean square), with the largest misses on wide gaps. Their differences between two substrates under one metal beat predicting none, though for electrons only narrowly without the gaps of over 5 eV, but those between two metals on one substrate didn't: they were 0.44 eV off against 0.38, though 70% of those measured at 0.2 eV or more had the right sign. The works were compared with those of 62 pairs, mostly from liquid drops on ceramics or glass and then raised by 28% (the median by which the solid metals' calculated surface energies exceed their liquids' measured surface tensions), and were 0.76 J/m² too high on average, most of all on nitrides, SiC and diamond, and their differences were worse than predicting none (1.04 against 0.54 J/m²). The dipole is unchecked. Where two metals' barriers were calculated to differ by 0.65 eV or more, the measured difference was typically a third of that, so a ranking of metals is the calculation's, and may not hold in real contacts. The 25 electron barriers that were calculated at 0.6 eV or less, with 1.5 eV or more for holes, were 0.5 eV too low on average. About a fifth of the library was added after this comparison: most of its magnets, ordered alloys and semimetals, every crystal of over 24 atoms, and those with Pr, Nd or a noble gas. Eleven electron barriers with those metals, seven of them Cr's, were then 0.77 eV off, or 0.43 without Cr on BN, which was 2.2 eV too low. Three more were stopped unfinished.", "properties": {"electron barrier": {"bar": "missed, with an error in a change of substrate of 0.63 eV, against a bar of 0.40 and 1.31 for predicting no change", "least_change_taken_as_resolved": "0.65 eV"}, "hole barrier": {"bar": "missed, with an error in a change of substrate of 0.80 eV, against a bar of 0.40 and 1.71 for predicting no change", "least_change_taken_as_resolved": "0.8 eV"}}, "failed": {"a barrier's change between two metals on one substrate": "an error of 0.44 eV, against a bar of 0.40 and 0.38 for predicting no change", "work of separation": "an error in a change of 1.04 J/m², against a bar of 0.45 and 0.54 for predicting no change"}}, "known_limit": "Against measurements of liquid metals on crystals with a gap, this method's works of separation did worse than predicting no change. They are those of ideal, clean faces, and can be many times the measured ones, above all on diamond, SiC and nitrides. Our DFT code often warns that a k-mesh, which is shifted off Γ, lacks the crystal's symmetry. For 107 bulk crystals with that warning, the HSE06 gaps were within 0.1 eV of VASP's. Its effect on the slabs is untested.", "warnings": ["Co₂Si is taken to have no magnetic order, and so has no spin here, whether or not r²SCAN would give it a moment.", "Nothing tests how far the two crystals would react in time, or whether this interface could be grown. Other faces, endings or oxygen contents can give very different values."], "caution": "Some of these results are doubtful; see the notes after them.", "substrate": {"formula": "InAs", "space_group": "F-43m", "lattice_lengths_A": [6.088, 6.088, 6.088], "face": "(110)", "cells_in_the_ending": 1, "outer_planes_before_relaxing": "InAs, InAs at 2.2 Å", "on_the_relaxed_bare_face": "each element's outermost atom lies at a depth of 0.0 Å for As and 0.7 Å for In", "hse06_gap_eV": 0.29, "r2scan_rvv10_gap_without_spin_orbit_coupling_eV": 0.12, "spin_orbit_coupling_included": true, "bare_ionisation_energy_eV": 5.13, "bare_electron_affinity_eV": 4.84}, "film": {"formula": "Co2Si", "space_group": "Pnma", "lattice_lengths_A": [4.798, 3.659, 6.982], "face": "(001)", "cells_in_the_ending": 1, "outer_planes_before_relaxing": "CoSi, Co at 1.1 Å, Co at 1.5 Å, CoSi at 2.4 Å", "on_the_relaxed_bare_face": "each element's outermost atom lies at a depth of 0.0 Å for Co and 0.2 Å for Si", "note": "The lattice lengths are the unstrained crystal's, and the bare levels the strained film's.", "bare_work_function_eV": 4.67}, "fit": "3 cells of Co₂Si(001) on 2 of InAs(110), with [1-10] along [001], in 52.4 Å² and 116 atoms; the film is strained by +3.6% and −4.0% in the plane and +0.9% along its normal", "values": {"electron_barrier_eV": -0.45, "hole_barrier_eV": 0.74, "work_of_separation_J_per_m2": 2.15, "shortest_distance_across_A": 2.29, "interface_dipole_eV": 0.28}, "standard_errors": {"electron_barrier_eV": 0.45, "hole_barrier_eV": 0.45, "interface_dipole_eV": 0.45}, "definitions": {"electron_barrier_eV": "The substrate's conduction edge less the Fermi level.", "hole_barrier_eV": "The Fermi level less the substrate's valence edge.", "work_of_separation_J_per_m2": "The energy to part the interface into two relaxed slabs, with the film still strained.", "shortest_distance_across_A": "The shortest distance between an atom of the substrate and one of the film.", "interface_dipole_eV": "How far joining raises the film's levels against the substrate's, from where a common vacuum level puts them.", "standard_errors": "Rough allowances for tied endings, a field in a slab, charge in r²SCAN's bands or a semimetal's gap on the k-mesh. They aren't statistical, and leave out the method's own error."}, "search": ["the learned potential PET-MAD, with D3's dispersion, relaxed 32 placings, and has a work of separation of 2.28 J/m² for this one", "InAs ends, before relaxing and in one cell of its face, in InAs, InAs at 2.2 Å", "Co₂Si ends, before relaxing and in one cell of its face, in CoSi, Co at 1.1 Å, Co at 1.5 Å, CoSi at 2.4 Å"], "other_endings": [], "bonding": "shortest distance across 2.29 Å (Co–As, the film's atom first); contacts within 1.17 times their covalent radii and 0.7 Å of both atoms' shortest: Co–As 11.4 per nm² at 2.29–2.58 Å, Co–In 9.5 per nm² at 2.46–2.91 Å, Si–In 3.8 per nm² at 2.77–2.88 Å", "structure": {"cell_A": [[0.0, 6.088, 0.0], [-8.609, 0.0, 0.0], [0.0, 0.0, 50.4]], "symbols": "In As In As In As In As In As In As In As In As In As In As In As In As In As In As In As In As In As In As In As In As In As In As Co Si Co Co Si Co Co Si Co Co Si Co Co Si Co Co Si Co Co Si Co Co Si Co Co Si Co Co Si Co Co Si Co Co Si Co Co Si Co Co Si Co Co Si Co Co Si Co Co Si Co Co Si Co Co Si Co Co Si Co Co Si Co Co Si Co Co Si Co Co Si Co", "substrate_atoms": 44, "positions_from_the_learned_potential_A": [[-4.3, 0.43, 7.75], [-2.15, 1.72, 7.02], [-2.14, 3.03, 9.33], [-4.3, 4.55, 9.45], [-4.3, 0.02, 11.61], [-2.15, 1.55, 11.55], [-2.15, 3.04, 13.72], [-4.3, 4.57, 13.72], [-0.0, 6.09, 15.88], [-2.15, 1.52, 15.88], [-2.15, 3.04, 18.03], [-0.0, 4.57, 18.03], [-4.3, 0.0, 20.18], [-2.15, 1.52, 20.18], [-2.15, 3.04, 22.33], [-4.3, 4.57, 22.33], [-4.3, 6.05, 24.48], [-2.19, 1.52, 24.5], [-2.08, 2.95, 26.68], [-4.23, 4.5, 26.62], [-4.53, 5.72, 28.9], [-1.73, 1.75, 29.09], [-8.61, 0.43, 7.75], [-6.45, 1.72, 7.02], [-6.45, 3.03, 9.33], [-8.6, 4.55, 9.45], [-8.61, 0.02, 11.61], [-6.45, 1.55, 11.55], [-6.46, 3.04, 13.72], [0.0, 4.57, 13.72], [-4.3, 6.09, 15.88], [-6.46, 1.52, 15.88], [-6.46, 3.04, 18.03], [-4.3, 4.57, 18.03], [0.0, 0.0, 20.18], [-6.46, 1.52, 20.18], [-6.46, 3.04, 22.33], [0.0, 4.57, 22.33], [-0.02, 0.1, 24.36], [-6.43, 1.51, 24.54], [-6.49, 3.15, 26.59], [-0.06, 4.61, 26.43], [-0.06, 5.63, 28.84], [-7.13, 3.28, 29.28], [-3.07, 3.65, 43.38], [-1.7, 1.71, 43.2], [-5.26, 3.69, 42.42], [-3.81, 1.64, 42.07], [-3.06, 3.63, 41.17], [-1.56, 1.51, 40.9], [-4.91, 3.21, 40.04], [-3.37, 1.03, 39.73], [-2.63, 3.03, 38.94], [-1.2, 1.0, 38.5], [-4.8, 3.05, 37.75], [-3.46, 1.17, 37.43], [-3.0, 3.54, 36.53], [-1.66, 1.66, 36.22], [-5.26, 3.71, 35.47], [-3.83, 1.68, 35.02], [-3.08, 3.68, 34.23], [-1.54, 1.52, 33.93], [-4.89, 3.18, 33.07], [-3.37, 1.05, 32.78], [-2.62, 3.05, 31.94], [-1.13, 1.03, 31.48], [-4.68, 2.89, 30.81], [-3.38, 1.09, 30.51], [-5.94, 1.62, 43.38], [-4.57, 5.77, 43.2], [-8.13, 1.66, 42.42], [-6.68, 5.7, 42.07], [-5.93, 1.6, 41.17], [-4.43, 5.57, 40.9], [-7.78, 1.18, 40.04], [-6.24, 5.09, 39.73], [-5.5, 1.0, 38.94], [-4.07, 5.06, 38.5], [-7.67, 1.02, 37.75], [-6.33, 5.22, 37.43], [-5.87, 1.52, 36.53], [-4.53, 5.72, 36.22], [-8.13, 1.68, 35.48], [-6.7, 5.73, 35.02], [-5.95, 1.64, 34.24], [-4.44, 5.56, 33.93], [-7.77, 1.16, 33.09], [-6.26, 5.07, 32.73], [-5.49, 0.97, 31.95], [-4.13, 4.99, 31.49], [-7.52, 0.94, 30.87], [-6.43, 5.16, 30.42], [-0.2, 5.68, 43.38], [-7.44, 3.74, 43.2], [-2.39, 5.72, 42.42], [-0.94, 3.67, 42.07], [-0.19, 5.66, 41.17], [-7.3, 3.54, 40.9], [-2.04, 5.24, 40.04], [-0.5, 3.06, 39.73], [-8.37, 5.06, 38.94], [-6.94, 3.03, 38.5], [-1.93, 5.08, 37.75], [-0.59, 3.19, 37.43], [-0.13, 5.57, 36.53], [-7.4, 3.69, 36.22], [-2.4, 5.74, 35.46], [-0.96, 3.71, 35.01], [-0.23, 5.71, 34.25], [-7.3, 3.53, 33.94], [-2.05, 5.26, 33.05], [-0.47, 3.04, 32.69], [-8.41, 5.08, 31.97], [-6.89, 2.99, 31.54], [-1.98, 5.0, 30.82], [-0.57, 3.28, 30.37]], "relaxed_positions_A": [[-4.3, 0.43, 7.75], [-2.15, 1.72, 7.02], [-2.14, 3.03, 9.33], [-4.3, 4.55, 9.45], [-4.3, 0.02, 11.61], [-2.15, 1.55, 11.55], [-2.15, 3.04, 13.72], [-4.3, 4.57, 13.72], [0.0, 6.09, 15.88], [-2.15, 1.52, 15.88], [-2.15, 3.04, 18.03], [0.0, 4.57, 18.03], [-4.3, 0.0, 20.18], [-2.15, 1.52, 20.18], [-2.15, 3.04, 22.33], [-4.3, 4.57, 22.33], [-4.29, 6.03, 24.5], [-2.19, 1.52, 24.48], [-2.11, 2.92, 26.71], [-4.22, 4.52, 26.66], [-4.62, 5.87, 28.89], [-1.68, 1.74, 29.11], [-8.61, 0.43, 7.75], [-6.45, 1.72, 7.02], [-6.45, 3.03, 9.33], [-8.6, 4.55, 9.45], [-8.61, 0.02, 11.61], [-6.45, 1.55, 11.55], [-6.46, 3.04, 13.72], [0.0, 4.57, 13.72], [-4.3, 6.09, 15.88], [-6.46, 1.52, 15.88], [-6.46, 3.04, 18.03], [-4.3, 4.57, 18.03], [0.0, 0.0, 20.18], [-6.46, 1.52, 20.18], [-6.46, 3.04, 22.33], [0.0, 4.57, 22.33], [-0.02, 0.08, 24.39], [-6.42, 1.5, 24.53], [-6.46, 3.15, 26.6], [-0.06, 4.54, 26.4], [-0.02, 5.65, 28.78], [-7.14, 3.33, 29.29], [-3.06, 3.66, 43.43], [-1.7, 1.73, 43.25], [-5.25, 3.71, 42.47], [-3.8, 1.66, 42.12], [-3.05, 3.65, 41.22], [-1.55, 1.53, 40.95], [-4.9, 3.22, 40.09], [-3.37, 1.05, 39.78], [-2.62, 3.04, 38.99], [-1.19, 1.02, 38.55], [-4.79, 3.06, 37.8], [-3.46, 1.18, 37.48], [-2.99, 3.56, 36.58], [-1.66, 1.68, 36.26], [-5.24, 3.71, 35.51], [-3.81, 1.68, 35.05], [-3.08, 3.7, 34.26], [-1.54, 1.54, 33.98], [-4.89, 3.2, 33.08], [-3.37, 1.06, 32.79], [-2.62, 3.09, 31.94], [-1.16, 1.08, 31.55], [-4.68, 2.94, 30.82], [-3.37, 1.14, 30.53], [-5.93, 1.63, 43.43], [-4.57, 5.79, 43.25], [-8.12, 1.68, 42.47], [-6.67, 5.72, 42.12], [-5.92, 1.62, 41.22], [-4.42, 5.59, 40.95], [-7.77, 1.19, 40.09], [-6.24, 5.11, 39.78], [-5.49, 1.01, 38.99], [-4.06, 5.08, 38.55], [-7.66, 1.03, 37.8], [-6.33, 5.24, 37.48], [-5.86, 1.53, 36.58], [-4.53, 5.74, 36.26], [-8.12, 1.68, 35.52], [-6.68, 5.74, 35.04], [-5.95, 1.67, 34.28], [-4.44, 5.57, 33.97], [-7.77, 1.2, 33.12], [-6.25, 5.09, 32.72], [-5.49, 1.02, 31.97], [-4.12, 5.04, 31.5], [-7.56, 0.97, 30.9], [-6.46, 5.21, 30.42], [-0.19, 5.69, 43.43], [-7.44, 3.76, 43.25], [-2.38, 5.74, 42.47], [-0.93, 3.69, 42.12], [-0.18, 5.68, 41.22], [-7.29, 3.56, 40.95], [-2.03, 5.25, 40.09], [-0.5, 3.08, 39.78], [-8.36, 5.07, 38.99], [-6.93, 3.05, 38.55], [-1.92, 5.09, 37.8], [-0.59, 3.21, 37.48], [-0.12, 5.59, 36.58], [-7.4, 3.71, 36.26], [-2.38, 5.74, 35.5], [-0.94, 3.71, 35.05], [-0.23, 5.73, 34.28], [-7.28, 3.55, 33.98], [-2.05, 5.27, 33.08], [-0.48, 3.08, 32.73], [-8.43, 5.12, 31.99], [-6.9, 3.03, 31.55], [-1.97, 5.05, 30.82], [-0.58, 3.3, 30.41]], "largest_force_eV_per_A": 0.015}, "notes_on_the_results": {"warnings": ["r²SCAN all but closes InAs's gap, so its edges are less sure.", "The Fermi level has reached r²SCAN's own conduction band, whose carriers hold it back, so the barriers are less sure. The edges are read just behind the relaxed atoms.", "A negative barrier's size isn't reliable, since the edges were corrected after the charge had settled, and the k-mesh misses the band's extremum. It means that there is little or no barrier, and that the other is about the gap.", "The joined cell has rearranged, moving an atom of As in InAs by 2.0 Å, and another search could end elsewhere.", "The crystals have begun to react or mix, and the values include that. These atoms have lost at least half of their shortest bonds to their own crystal, and are bonded to the other: 1 In of InAs (from As to Co).", "Co₂Si relaxed to a volume 6% under that of the measured structure from which it started."]}, "run_times": ["structure search with the learned potential PET-MAD and D3 (116 atoms): 234 s on 16 vCPUs (Intel Xeon).", "r²SCAN+rVV10 potentials and edges of a bulk crystal in our DFT code (2 atoms): 4 s on 16 vCPUs (AMD EPYC).", "HSE06 band edges of a bulk crystal in our DFT code (2 atoms): 6 s on 16 vCPUs (AMD EPYC).", "r²SCAN+rVV10 relaxation of a slab in our DFT code, 3 runs (44 to 116 atoms): 60 to 415 s each on 16 vCPUs (Intel Xeon).", "r²SCAN+rVV10 single point of a slab in our DFT code, 3 runs (44 to 116 atoms): 45 to 581 s each on 16 vCPUs (AMD EPYC, Intel Xeon)."]}